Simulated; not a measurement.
{"molecule": "Hf(NH2)4", "what": "The cross section and rate for the ionisation of tetraamidohafnium by electrons, with its polarisability, in the gas", "formula": "H8HfN4", "ligands": {"NH2": "amido"}, "about": "Each species is calculated as one molecule in vacuum, in its lowest form found. Molecules are chosen to fill series, and some have never been made.", "series": ["The ions of M(NH2)4, in the gas", "The ions of Hf(NH2)3X, in the gas", "The ions of HfX4, in the gas", "The ions of HfCp₄₋ₙ(NH2)ₙ, in the gas", "The ions of HfF₄₋ₙ(NH2)ₙ, in the gas", "The ions of HfCl₄₋ₙ(NH2)ₙ, in the gas", "The ions of Hf(NH2)ₙ, in the gas", "The ions of Hf(NH2)₄₋ₙ(NMe2)ₙ, in the gas"], "method": {"structure": "The lowest form found of the neutral, a singlet, from starts that the learned potential OrbMol-v2 proposed. It was relaxed in ωB97X-D3(BJ), in PySCF.", "cross_section": "The binary-encounter-Bethe (BEB) model of Kim and Rudd (Phys. Rev. A 50, 3954), a formula with no fitted constant, on the binding and kinetic energies of Hartree–Fock orbitals from PySCF 2.15.1. Those are in def2-TZVP. The level with the largest share (100%) of the orbital that ωB97X-D3(BJ)'s ion lacks is moved to ωB97M-V's vertical ionisation energy, as is any that lies above that, and the others keep Hartree–Fock's energies, which are often too deep. The rates depend strongly on those levels, so they're rougher than the peak. It's the total over all the ions that a collision gives, but leaves out excitation followed by autoionisation. Orbitals of like energies are listed together. Atoms beyond Ne have that basis uncontracted, and SBKJC core potentials, after Huo and Kim (Chem. Phys. Lett. 319, 576). Ionisation from those cores is left out.", "on_G₀W₀'s_levels": "The same sum, on ωB97X-D3(BJ)'s orbitals in that basis, with their binding energies from PySCF's G₀W₀ (density-fitted, by analytic continuation), and with no level moved. Each estimates a band of the photoelectron spectrum, without spin–orbit coupling, though beyond about 20 eV a real band often breaks up into satellites. Levels that DFT puts deeper than 40 eV only keep DFT's energies, and are marked so. A level's make-up is Löwdin's, in the free atoms' orbitals.", "dipole_and_polarisability": "ωB97M-V without its VV10 term, in PySCF, with all electrons in x2c-TZVPPall and diffuse functions. The polarisability is the electronic part alone, from the dipole in small static fields."}, "checks_against_measurements": ["On 1 measured peak cross section of a transition metal's compound, BEB on Hartree–Fock's levels is off by 0.30 Å² (2.0%), but that is too few to judge. BEB on G₀W₀'s levels is off by 9.7%.", "The rates, and the cross sections away from the peak, aren't checked.", "On 23 measured first photoelectron bands of transition metals' compounds (mostly closed shells), G₀W₀ is off by a mean of 0.25 eV (2.6%) and at most 0.7 eV, which passes the limit of 5% that was set beforehand. Their deeper levels aren't checked.", "On 16 measured polarisabilities (of hydrides, halides, three metallocenes and OsO4), ωB97M-V is off by a mean of 0.31 Å³ (3.6%), which passes the limit of 6% that was set beforehand, as do its trends. It had no case like this one, so this counts as unchecked."], "vertical_ionisation_energy_eV": {"ωB97M-V": 9.04, "PBE0-D3(BJ)": 8.51, "r²SCAN-D4": 8.16, "B2GP-PLYP-D3(BJ)": 8.9, "CCSD(T)": 9.06}, "Hartree–Fock_orbitals_[binding_eV,kinetic_eV,electrons]": [[10.1, 38.6, 4, "moved to the ionisation energy"], [10.4, 38.1, 2], [10.9, 36.0, 2], [13.8, 43.3, 6], [14.7, 38.0, 2], [16.8, 34.6, 8], [29.3, 50.0, 8], [44.2, 42.9, 6], [80.7, 33.1, 2], [421.9, 601.9, 8]], "BEB_cross_section_Å²": {"10 eV": 0.286, "12 eV": 1.2, "15 eV": 2.81, "20 eV": 6.01, "30 eV": 10.4, "50 eV": 14.1, "70 eV": 15.0, "100 eV": 14.7, "200 eV": 11.8, "500 eV": 7.02, "1000 eV": 4.27}, "its_peak": {"eV": 76, "Å²": 15.0}, "BEB_rate_coefficient_for_Maxwellian_electrons_m³_per_s": {"kT = 2 eV": {"value": 5.7e-16, "with_the_methods'_highest_and_lowest_ionisation_energies": [5.6e-16, 8.9e-16]}, "kT = 3 eV": {"value": 4e-15, "with_the_methods'_highest_and_lowest_ionisation_energies": [3.9e-15, 5.3e-15]}, "kT = 5 eV": {"value": 2.3e-14, "with_the_methods'_highest_and_lowest_ionisation_energies": [2.3e-14, 2.7e-14]}, "kT = 10 eV": {"value": 1.1e-13, "with_the_methods'_highest_and_lowest_ionisation_energies": [1.1e-13, 1.2e-13]}}, "on_G₀W₀'s_levels": {"G₀W₀_levels_[binding_eV,kinetic_eV,electrons,make-up]": [[9.1, 39.7, 4, "94% N 2p"], [9.4, 39.1, 2, "86% N 2p"], [9.8, 36.6, 2, "83% N 2p"], [12.5, 44.5, 6, "70% N 2p"], [13.3, 38.3, 2, "73% N 2p"], [15.7, 35.3, 8, "64% N 2p, 32% H 1s"], [25.3, 50.7, 8, "61% N 2s, 30% H 1s"], [40.0, 42.9, 6, "96% Hf 5p", "DFT's"], [72.2, 33.6, 2, "97% Hf 5s", "DFT's"], [390.8, 601.4, 8, "100% N 1s", "DFT's"]], "BEB_cross_section_Å²": {"10 eV": 0.348, "12 eV": 1.48, "15 eV": 3.58, "20 eV": 7.28, "30 eV": 12.1, "50 eV": 16.0, "70 eV": 16.9, "100 eV": 16.4, "200 eV": 13.1, "500 eV": 7.71, "1000 eV": 4.68}, "its_peak": {"eV": 74, "Å²": 16.9}, "BEB_rate_coefficient_for_Maxwellian_electrons_m³_per_s": {"kT = 2 eV": 7.1e-16, "kT = 3 eV": 4.9e-15, "kT = 5 eV": 2.8e-14, "kT = 10 eV": 1.3e-13}, "agreement": "Its first level, at 9.12 eV, is 1% above ωB97M-V's vertical ionisation energy without its spin–orbit shift. Its peak is 12% above that on Hartree–Fock's levels, and its rate at kT = 3 eV is 24% above theirs."}, "in_ωB97M-V": {"dipole_moment_D": 0.0, "mean_polarisability_Å³": 11.9}, "atoms_in_ωB97X-D3(BJ)_Å": "Hf 0.000 0.000 0.000; N 1.088 0.999 -1.425; H 1.366 0.605 -2.314; H 1.485 1.925 -1.347; N 0.687 -1.931 0.097; H 1.664 -2.194 0.062; H 0.130 -2.775 0.125; N 0.217 0.916 1.824; H -0.282 1.748 2.109; H 0.779 0.597 2.601; N -1.991 0.018 -0.496; H -2.746 -0.155 0.156; H -2.391 0.251 -1.394", "run_times": ["ωB97X-D3(BJ) relaxations of a neutral species, with its vibrations, and its single points in four functionals and with spin–orbit coupling, and its ions at that structure, its Hartree–Fock orbitals and its dipole in small fields, in PySCF (13 atoms): 516 s on 8 vCPUs (Intel Xeon).", "ωB97X-D3(BJ) single points of a neutral and its cation, with the neutral's Hartree–Fock orbitals and G0W0 levels, in PySCF (13 atoms): 63 s on 4 vCPUs (AMD EPYC)."]}